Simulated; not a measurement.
{"formula": "Au2SnS3", "space_group": "Cmc2_1", "property": "Raman spectrum", "method": {"name": "harmonic modes at Γ, from force constants by displacements in r²SCAN+rVV10, and Born charges and Raman tensors by perturbation theory in r²SCAN, with Placzek's formula for a powder's areas at 532 nm and 300 K, off resonance", "program": "The DFT code, with our own scripts for the modes, their symmetries and their areas", "known_error": "In our tests on 40 insulators, half of 110 measured Raman lines were met within 1.4%, and nine in ten within 7%; the line of largest area was the one that is measured strongest in 8 of 10 crystals (whose spectra we took from memory), and no efficiency was set against a measured one."}, "notes": ["Strongest means of largest area. Widths aren't calculated, and a narrow line may stand taller.", "Only a few kinds of bond are examined in naming a mode's motion, so it may also stretch others.", "Polar modes are given at their transverse frequencies, with only the Raman area that is scattered within about 15 cm⁻¹ of those. Their longitudinal and oblique waves scatter at other frequencies, and are left out of the lines, the total and the shares.", "Stability away from Γ wasn't calculated.", "The values leave out spin–orbit coupling.", "The remaining notes are on the crystal's structure and ground state.", "The gap in r²SCAN+rVV10 is typically 20 to 30% too narrow, by our tests."], "caution": "Some of these results are doubtful; see the notes after them.", "values": {"lines_allowed_by_symmetry": 33, "strongest_line_cm-1": 270, "strongest_line_percent_of_area": 39, "strongest_line_efficiency_1e-9_per_cm_per_sr": 4100, "total_efficiency_1e-9_per_cm_per_sr": 11000, "lines": [{"frequency_cm-1": 36, "symmetry": "B1", "area_percent_of_strongest": null, "kinetic_energy_and_motion": "Au 93%"}, {"frequency_cm-1": 41, "symmetry": "A1", "area_percent_of_strongest": null, "kinetic_energy_and_motion": "Au 84%"}, {"frequency_cm-1": 43, "symmetry": "A2", "area_percent_of_strongest": null, "kinetic_energy_and_motion": "Au 59%, Sn 28%"}, {"frequency_cm-1": 46, "symmetry": "B2", "area_percent_of_strongest": null, "kinetic_energy_and_motion": "Au 98%"}, {"frequency_cm-1": 49, "symmetry": "A2", "area_percent_of_strongest": null, "kinetic_energy_and_motion": "Au 99%"}, {"frequency_cm-1": 51, "symmetry": "A1", "area_percent_of_strongest": 7, "kinetic_energy_and_motion": "Au 68%, Sn 26%"}, {"frequency_cm-1": 61, "symmetry": "A2", "area_percent_of_strongest": 6, "kinetic_energy_and_motion": "Au 43%, Sn 40%, S 17%"}, {"frequency_cm-1": 64, "symmetry": "A2", "area_percent_of_strongest": 14, "kinetic_energy_and_motion": "Au 75%, S 24%"}, {"frequency_cm-1": 64, "symmetry": "B2", "area_percent_of_strongest": "<1", "kinetic_energy_and_motion": "Au 83%"}, {"frequency_cm-1": 68, "symmetry": "B1", "area_percent_of_strongest": "<1", "kinetic_energy_and_motion": "Au 66%, S 25%"}, {"frequency_cm-1": 74, "symmetry": "B1", "area_percent_of_strongest": 2, "kinetic_energy_and_motion": "Au 53%, S 27%, Sn 20%"}, {"frequency_cm-1": 78, "symmetry": "A1", "area_percent_of_strongest": 3, "kinetic_energy_and_motion": "Au 58%, Sn 27%, S 15%"}, {"frequency_cm-1": 84, "symmetry": "A2", "area_percent_of_strongest": 32, "kinetic_energy_and_motion": "S 97%"}, {"frequency_cm-1": 90, "symmetry": "B2", "area_percent_of_strongest": "<1", "kinetic_energy_and_motion": "Sn 46%, Au 29%, S 25%"}, {"frequency_cm-1": 96, "symmetry": "B1", "area_percent_of_strongest": "<1", "kinetic_energy_and_motion": "S 69%, Sn 27%"}, {"frequency_cm-1": 114, "symmetry": "A1", "area_percent_of_strongest": 25, "kinetic_energy_and_motion": "Sn 75%, S 21%"}, {"frequency_cm-1": 122, "symmetry": "B2", "area_percent_of_strongest": 1, "kinetic_energy_and_motion": "Sn 83%, S 15%"}, {"frequency_cm-1": 270, "symmetry": "A1", "area_percent_of_strongest": 100, "kinetic_energy_and_motion": "S 85%; stretches Sn–S"}, {"frequency_cm-1": 280, "symmetry": "B2", "area_percent_of_strongest": "<1", "kinetic_energy_and_motion": "S 91%"}, {"frequency_cm-1": 280, "symmetry": "A2", "area_percent_of_strongest": 2, "kinetic_energy_and_motion": "S 81%"}, {"frequency_cm-1": 289, "symmetry": "B1", "area_percent_of_strongest": "<1", "kinetic_energy_and_motion": "S 88%; stretches Au–S"}, {"frequency_cm-1": 302, "symmetry": "A1", "area_percent_of_strongest": 13, "kinetic_energy_and_motion": "S 92%"}, {"frequency_cm-1": 306, "symmetry": "A2", "area_percent_of_strongest": 3, "kinetic_energy_and_motion": "S 83%, Au 15%; stretches Au–S"}, {"frequency_cm-1": 310, "symmetry": "A1", "area_percent_of_strongest": 3, "kinetic_energy_and_motion": "S 82%, Au 16%; stretches Au–S"}, {"frequency_cm-1": 316, "symmetry": "B2", "area_percent_of_strongest": "<1", "kinetic_energy_and_motion": "S 84%; stretches Au–S"}, {"frequency_cm-1": 321, "symmetry": "B2", "area_percent_of_strongest": "<1", "kinetic_energy_and_motion": "S 81%"}, {"frequency_cm-1": 321, "symmetry": "B1", "area_percent_of_strongest": 1, "kinetic_energy_and_motion": "S 84%, Au 16%; stretches Au–S"}, {"frequency_cm-1": 344, "symmetry": "A1", "area_percent_of_strongest": 19, "kinetic_energy_and_motion": "S 91%; stretches Sn–S"}, {"frequency_cm-1": 349, "symmetry": "B2", "area_percent_of_strongest": 6, "kinetic_energy_and_motion": "S 86%; stretches Sn–S"}, {"frequency_cm-1": 356, "symmetry": "B2", "area_percent_of_strongest": 2, "kinetic_energy_and_motion": "S 94%; stretches Au–S and Sn–S"}, {"frequency_cm-1": 358, "symmetry": "A2", "area_percent_of_strongest": 5, "kinetic_energy_and_motion": "S 84%; stretches Sn–S and Au–S"}, {"frequency_cm-1": 374, "symmetry": "A1", "area_percent_of_strongest": 10, "kinetic_energy_and_motion": "S 88%; stretches Sn–S"}, {"frequency_cm-1": 386, "symmetry": "B1", "area_percent_of_strongest": "<1", "kinetic_energy_and_motion": "S 86%; stretches Sn–S"}], "optical_modes_by_where_symmetry_allows_them": {"Raman": "8A2", "Raman and infrared": "9A1 + 7B1 + 9B2"}, "mean_electronic_permittivity": 6.61}, "structure": {"cell": {"a": 11.494, "b": 8.135, "c": 6.391}, "sites": [["Au", "8b", 0.1495, 0.0057, 0], ["Sn", "4a", 0, 0.3532, 0.3381], ["S", "4a", 0, 0.3658, 0.7202], ["S", "8b", 0.1757, 0.2013, 0.2564]], "relaxed_in": "r²SCAN+rVV10", "starting_structure": "a calculated one from the Alexandria database"}, "ground_state": {"method": "r²SCAN+rVV10", "program": "dft", "energy_above_hull_meV_per_atom": 94, "magnetic_order": "none"}, "notes_on_the_results": {"notes": ["Its lines under 50 cm⁻¹ aren't counted among the strongest, in the shares or in the efficiencies. They lie close to the laser's own line, and their areas go nearly as the inverse square of an unsure frequency. As calculated, and in percent of the strongest line above 50 cm⁻¹, those areas are 15 at 36, 4 at 41, 8 at 43, 3 at 46 and under 1 at 49 cm⁻¹.", "In the vibration at 270 cm⁻¹, with the largest move of an atom taken as 0.1 Å, the first-order changes of length include +0.01 to +0.09 Å for Sn–S (2.41 to 2.44 Å long, and changing most at 2.44).", "For the three strongest lines above 50 cm⁻¹, the sites with at least 15% of the kinetic energy are: S1 (70%) and S2 (16%) in the A1 line at 270 cm⁻¹; S1 (96%) in the A2 line at 84 cm⁻¹; Sn (75%) and S1 (17%) in the A1 line at 114 cm⁻¹. An element's sites are numbered in the structure's order.", "With a least direct gap of only 1.42 eV in r²SCAN+rVV10, the Raman strengths are rough, and in our test a gap of 1.2 eV gave ZnO the wrong strongest line. They grow fast as a gap narrows, so any error in the gap shows in them, and a laser of 2.33 eV that is near the real gap, or above it, gives other strengths, by resonance.", "The remaining notes are on the crystal's structure and ground state.", "The crystal's relaxation moved far from the starting structure.", "Learned potentials relaxed some other structures of this formula and put them higher, and DFT didn't calculate them, so one may still be lower."]}, "run_times": {"this_property": ["r²SCAN+rVV10 finite-difference Γ-point phonons with their ground state (12 atoms, 105 k-points): 3.9 min on 16 vCPUs (Intel Xeon).", "r²SCAN DFPT permittivity and Born charges with their ground state (12 atoms, 105 k-points, further k-points of its own for the field's response): 70 s on 16 vCPUs (Intel Xeon).", "r²SCAN DFPT Raman tensors and χ⁽²⁾ with their ground state (12 atoms, 4×4×4 k-mesh, 6×6×6 k-mesh for the density and further k-points of its own for the field's response): 4.4 min on 16 vCPUs (Intel Xeon).", "Together these used 2.5 vCPU-hours."]}}